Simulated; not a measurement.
{"formula": "TmPtSi", "space_group": "Pnma", "property": "plasma frequency and Fermi velocity", "method": {"name": "r²SCAN", "program": "Our DFT code and BoltzTraP2 26.3.1", "known_error": "In our tests on 28 metals, its plasma frequencies missed the measured ones by 13% in the median and were mostly too high, most of all in the magnets Fe and FeSn, at 1.7 and 2.6 times the measured."}, "notes": ["BoltzTraP2 interpolated the bands from 2880 irreducible k-points. The sums over the Fermi surface are at 300 K, without spin–orbit coupling. The plasma frequency is Drude's, unscreened. All electrons are taken to have one mean free path λ, which isn't calculated. Correlations that make electrons heavier are left out.", "The remaining notes are on the crystal's structure and ground state.", "A real form can lie above another if it is made at high pressure or temperature. DFT can also misrank two forms, as r²SCAN puts rutile above anatase, and hcp Co above bcc.", "Tm is calculated as trivalent, with its 4f electrons held in the core, so their moment and levels are left out. Its PAW file is pslibrary's, regenerated with an added f projector that was set by agreement with VASP.", "The ground state's values with spin–orbit coupling are our DFT code's without it, plus the changes that VASP finds in r²SCAN, since our DFT code can't add it with our PAW files that hold 4f electrons in the core."], "caution": "The crystal's structure or ground state is in some doubt; see the notes after the results.", "structure": {"cell": {"a": 6.885, "b": 4.233, "c": 7.392}, "sites": [["Tm", "4c", 0.0036, 0.25, 0.2018], ["Pt", "4c", 0.2986, 0.25, 0.9151], ["Si", "4c", 0.1876, 0.25, 0.5888]], "relaxed_in": "r²SCAN", "starting_structure": "a calculated one from the Materials Project"}, "values": {"plasma_frequency_eV": 4.24, "rms_fermi_velocity_1e5_m_per_s": 5.74, "resistivity_times_mean_free_path_1e-16_ohm_m2": 16.6, "lowest_plasma_frequency_eV": 3.48, "highest_plasma_frequency_eV": 5.24, "resistivity_times_mean_free_path_along_best_axis_1e-16_ohm_m2": 10.5, "resistivity_times_mean_free_path_along_worst_axis_1e-16_ohm_m2": 23.7}, "ground_state": {"method": "r²SCAN", "program": "our DFT code", "energy_above_hull_meV_per_atom": 6, "magnetic_order_without_4f_moments": "none"}, "notes_on_the_results": {"notes": ["The plasma frequency is 5.24 eV along b, 3.78 along c and 3.48 along a, with a root mean square of 4.24. On their own k-mesh, these sums have 0.37 states per eV and atom at the Fermi level.", "The resistivity times λ is 10.5 × 10⁻¹⁶ Ω m² along b, 22.9 along c and 23.7 along a, with a harmonic mean of 16.6.", "The remaining notes are on the crystal's structure and ground state.", "The crystal lies 6 meV per atom above another structure of this formula, one built by analogy with a form of YPdSi, in space group Pmmn."]}, "run_times": {"this_property": ["Our DFT code, r²SCAN single point with band energies, 11 runs (12 atoms, 224 k-points): from 13 s (bands at 168 k-points) to 35 s (bands at 1,106 k-points) on 16 vCPUs (AMD EPYC), summing to 3.9 min.", "BoltzTraP2, band interpolation and Boltzmann transport, 5 runs (12 atoms, 6 bands): from 4 s (72 irreducible k-points) to 57 s (2,880 irreducible k-points) on 4 vCPUs (AMD EPYC), summing to 83 s.", "Together these used 68 vCPU-minutes."]}}